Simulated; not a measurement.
{"step": "PH3* → PH2* + H*", "face": "hexagonal MoSi₂(10-11)", "about": "Part of a network of reactions for the thermal atomic layer deposition of MoSi2 on itself. The slab was cut from the crystal at rev-vdW-DF2's lattice (a = 4.612, c = 6.600 Å), and is 6.8 Å thick, with its lowest 45% of atoms held and Si outermost. In rev-vdW-DF2 it had the lowest surface energy, by only 0.7%, of 24 endings of 6 low-index faces that aren't polar, each in its smallest cell, at chemical potentials midway between those of the film's equilibria with its two neighbouring solids. In rev-vdW-DF2's tests of this slab with Cl, CO and an adatom, a finer k-mesh than the energies' moved an energy of adsorption by up to 0.02 eV (1.5%), a wider cell (where the site was the same) by 0.02 eV (1.3%), and more held layers by 0.03 eV (2.0%), where the percentages are of those energies' mean size. The solid MoSi2 of a cycle's reactions is the usual form, against which this one's static energy is +0.028 eV an atom in rev-vdW-DF2. The film is taken to be this form of the crystal, though it may grow in another, or be amorphous.", "method": "Plane-wave PAW DFT in our DFT code. rev-vdW-DF2 made the structures and vibrations, from starts that learned potentials proposed, and r²SCAN+rVV10, optB88-vdW and RPBE are single points on those structures. optB88-vdW is close kin to rev-vdW-DF2, so their agreement shows little, and RPBE has no dispersion, so it binds large fragments too weakly. A star marks what is adsorbed. Each fragment is alone in its cell on a clean face, where a film that grows is crowded and rough. Energies are electronic, with no zero-point energy unless they say so. The slab is Mo18Si42, with its lowest 27 atoms held, in a cell of 1.07 nm² by 22.5 Å, with a dipole correction. Its k-mesh is 2×2 shifted for structures and 3×3 for energies, which are extrapolated from a Gaussian smearing of 0.2 eV. Each energy had a search for lower electronic states. rev-vdW-DF2's also tested for a magnet, and the other methods have spin only where it found one. Wavenumbers are with the slab held still, so by the reduced mass the stretch of a bond to one of its atoms is too low, by up to about half where that atom is much the lighter. Reactants and products are each at their lowest found, and apart, from runs that aren't among those timed here. Free molecules and solids were relaxed in rev-vdW-DF2 too, in cells and meshes of their own, and each method has one cutoff for them and the slab. Atoms count as bonded within 1.22 times the sum of their covalent radii plus 0.1 Å, and hollows of different stacking aren't told apart.", "search": "The learned potential PET-MAD began 18 scans and 40 guesses with the bonds half made, and refined the lowest, which it also tried at 24 other places. Another learned potential climbed from 32 copies of the lowest tops. DFT tried 3 of the lowest paths, and a lower one may exist. Moves between sites and conformers are taken to be faster than the step. One calculator jumped between all these structures, which is the likely cause of any warning on its trajectory's energy.", "known_errors": ["Against 15 barriers of small molecules on Ru, Rh, Ir and NiAl, derived from measurements (three are those of functionals that match molecular beams, one of them RPBE), the mean absolute error was 0.41 eV (46% of the mean size) in rev-vdW-DF2, 0.50 (55%) in r²SCAN+rVV10, 0.35 (39%) in optB88-vdW and 0.16 (18%) in RPBE. On average rev-vdW-DF2 put the 7 from the gas 0.56 eV (77%) too low, the 5 splittings on the surface 0.29 eV (31%) too low and the 3 recombinations 0.28 eV (22%) too high. In rev-vdW-DF2, 29 differences between them of over 0.2 eV (0.87 on average) were 58% off, and 86% had the right sign. So rev-vdW-DF2 missed our pass mark (0.2 eV and 25%, with differences under 50% off and 85% right in sign). RPBE met it. Trends between faces are barely tested. No measured case had a halogen, a precursor or a large ligand, or was on Mo or a silicide.", "A random 162 steps were searched again on PET-MAD alone, about three times as hard and from another seed. In rev-vdW-DF2 its top was over 0.1 eV lower (about 14% of a typical barrier) in 24, and that much higher in 11. Only 10 of the lower ones were converged saddles that lead to the products, and those were at most 0.5 eV lower.", "As a test of the program alone, VASP made r²SCAN+rVV10 single points on the same structures for 1099 steps of smaller fragments without spin. Its barriers differed from our DFT code's by a mean 0.004 eV (0.6% of their mean size), and by at most 0.03."], "outcome": "The top is a saddle that was converged on DFT's forces, with a negative curvature along its mode. DFT relaxations from its two sides gave the structures before and after it. Those could stop at 0.05 eV/Å, so either may be a shelf and no true minimum.", "top_above_the_reactants_eV": {"rev-vdW-DF2": 0.46, "r²SCAN+rVV10": 0.52, "optB88-vdW": 0.5, "RPBE": 0.52, "range": "0.06 eV, 12% of their mean size (0.06 eV without RPBE)"}, "top_above_the_free_molecule_eV": {"rev-vdW-DF2": -0.55, "r²SCAN+rVV10": -0.61, "optB88-vdW": -0.45, "RPBE": 0.08, "range": "0.69 eV, 163% of their mean size (0.16 eV without RPBE)", "signs": "differ, but only by RPBE's"}, "reaction_energy_eV": {"rev-vdW-DF2": -0.91, "r²SCAN+rVV10": -1.07, "optB88-vdW": -0.92, "RPBE": -0.79, "range": "0.28 eV, 30% of their mean size (0.16 eV without RPBE)", "signs": "agree"}, "rates": {"about": "By transition-state theory, at kT/h over the highest in free energy of the top and the two sides, with no tunnelling, diffusion or count of equivalent paths. Where two fragments meet, a constant is per site, and is to be multiplied by both coverages. The adsorbate's atoms vibrate harmonically on a rigid slab, with imaginary modes and those under 50 cm⁻¹ raised to that, which understates the entropy of what is loosely bound.", "°C": [200, 300, 400], "forward": {"rev-vdW-DF2_zero_point_change_to_the_top_eV": -0.12, "rev-vdW-DF2_prefactor_over_the_top_at_300_°C_per_s": "4.3e+12", "log10_rate_constant_per_s": {"rev-vdW-DF2": [9.0, 9.7, 10.2], "r²SCAN+rVV10": [8.4, 9.1, 9.7], "optB88-vdW": [8.6, 9.3, 9.9], "RPBE": [8.4, 9.2, 9.7], "range": [0.6, 0.6, 0.5], "range_without_RPBE": [0.6, 0.6, 0.5]}}, "backward": {"rev-vdW-DF2_zero_point_change_to_the_top_eV": -0.06, "rev-vdW-DF2_prefactor_over_the_top_at_300_°C_per_s": "1.2e+13", "log10_rate_constant_per_s": {"rev-vdW-DF2": [-0.9, 1.6, 3.4], "r²SCAN+rVV10": [-3.2, -0.3, 1.7], "optB88-vdW": [-1.4, 1.2, 3.0], "RPBE": [-0.2, 2.1, 3.8], "range": [3.0, 2.4, 2.1], "range_without_RPBE": [2.3, 1.9, 1.7]}}, "from_the_gas": {"about": "Of an ideal gas that is trapped at every collision, and then either leaves or takes this step, on 15 sites a nm².", "collisions_per_site_and_s_at_10_Pa": [14000.0, 13000.0, 12000.0], "log10_chance_per_collision": {"rev-vdW-DF2": [0.0, 0.0, -0.1], "r²SCAN+rVV10": [0.0, 0.0, 0.0], "optB88-vdW": [0.0, -0.2, -0.4], "RPBE": [-4.5, -4.3, -4.1], "range": [4.5, 4.3, 4.1], "range_without_RPBE": [0.0, 0.2, 0.4]}}}, "in_rev-vdW-DF2": {"apart": {"PH3*": "P to 1 Mo", "H*": "H to 1 Mo and 1 Si", "PH2*": "P to 1 Mo and 1 Si"}, "along_the_path": {"before": {"eV_against_the_top_on_the_structures_mesh": -0.46, "parting_P1–H3_Å": 1.44, "bonded": "P to 1 Mo"}, "top": {"eV_against_the_top_on_the_structures_mesh": 0.0, "parting_P1–H3_Å": 1.74, "bonded": "P to 1 Mo and 2 Si; H to 1 Si"}, "after": {"eV_against_the_top_on_the_structures_mesh": -1.16, "parting_P1–H3_Å": 3.44, "bonded": "P to 1 Mo and 1 Si; H to 1 Si"}}, "at_the_top": {"bonds_to_the_slab_Å": {"P1–Mo(s)": [2.42], "P1–Si(s)": [2.64, 2.81], "H3–Si(s)": [1.81]}, "own_bonds_Å": {"P1–H2": 1.42, "P1–H3": 1.74, "P1–H4": 1.43}, "bader_charge_e": -0.3, "bader_charges_e": {"P1": 0.9, "H2": -0.43, "H3": -0.34, "H4": -0.43}, "work_function_eV": {"clean": 5.07, "with_it": 4.7}, "d_band_centre_of_the_bonded_atoms_when_clean_eV": -0.1, "largest_move_of_a_slab_atom_Å": 0.29, "wavenumbers_cm-1": "769i 140 167 297 456 585 639 885 992 1172 2280 2308", "structure_Å": "P1 0.00 0.00 1.06; H2 0.06 -1.35 1.50; H3 1.72 0.11 1.23; H4 -0.42 0.67 2.25; Mo(s) -0.09 0.79 -1.22; Si(s) 2.36 0.10 -0.46; Si(s) -2.38 -0.61 0.07"}}, "notes": ["No barrier was sought between the gas and its adsorbed state."], "doubts": ["Some of these results are doubtful; see the notes after them."], "notes_on_the_results": {"doubts": ["PH2* moves an atom of the slab by 0.78 Å, so it doesn't simply lie on the face as that was cut."]}, "run_times": ["a search for a fragment's poses with the learned potential PET-MAD (64 atoms): 142 s on 16 vCPUs (AMD EPYC).", "a search for a step's saddles with the learned potential PET-MAD (64 atoms): 1,447 s on 16 vCPUs (Intel Xeon).", "rev-vdW-DF2 search for a saddle and its ends in our DFT code, with the learned potential PET-MAD choosing the steps, 2 runs (64 atoms): 536 to 663 s each on 16 vCPUs (Intel Xeon).", "rev-vdW-DF2 relaxation of a slab in our DFT code (60 atoms): 35 s on 16 vCPUs (Intel Xeon).", "rev-vdW-DF2 single point on a slab in our DFT code, with a search for lower electronic states, 3 runs (60 to 64 atoms): 17 to 202 s each on 16 vCPUs (AMD EPYC).", "r²SCAN+rVV10 single point on a slab in our DFT code, with a search for lower electronic states, 2 runs (60 to 64 atoms): 61 to 66 s each on 16 vCPUs (AMD EPYC).", "optB88-vdW single point on a slab in our DFT code, with a search for lower electronic states, 2 runs (60 to 64 atoms): 27 to 101 s each on 16 vCPUs (AMD EPYC, Intel Xeon).", "RPBE single point on a slab in our DFT code, with a search for lower electronic states, 2 runs (60 to 64 atoms): 28 to 34 s each on 16 vCPUs (AMD EPYC, Intel Xeon).", "searches for saddles and their ends with a learned potential, and not DFT (64 atoms): 15 s on one shared H100.", "rev-vdW-DF2 force constants of an adsorbate by finite differences in our DFT code (64 atoms): 307 s on 16 vCPUs (Intel Xeon)."]}